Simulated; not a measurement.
{"material": "amorphous Sb₃₀P₈Te₆₂", "nominal_atomic_percent": {"P": 8.0, "Sb": 30.0, "Te": 62.0}, "how_its_cells_were_made": "A learned potential (a NEP) cooled 6 melts of about 100 atoms (starting temperature 1200 K) at 0.7 to 6.3 K/ps, under 0.3 GPa, and another, PET-MAD, annealed them. VASP, in r²SCAN+rVV10 without spin, then relaxed each glass's atoms and volume at 0 K. The melts were cooled under a load, which was chosen to bring six trial glasses near their measured densities. So fast a quench leaves more disorder than a real glass has, and the composition may really crystallise or unmix.", "remarks": ["Some of these results are doubtful; see the notes after them."], "cell": "Number 3 of 5. One cell's values scatter about the glass's.", "atoms_in_the_cell": {"P": 8, "Sb": 30, "Te": 62}, "structure": {"method": "A learned potential's quench, last relaxed in r²SCAN+rVV10 by our DFT code.", "cubic_cell_side_angstrom": 15.111, "positions_angstrom": {"P": [[8.78, 1.02, 6.57], [10.83, 14.08, 5.91], [8.16, 0.44, 10.24], [8.69, 5.25, 4.16], [6.82, 0.09, 7.12], [9.99, 14.71, 7.89], [7.98, 13.97, 8.64], [9.31, 0.02, 4.68]], "Sb": [[3.2, 3.41, 3.79], [6.68, 10.08, 14.5], [9.44, 6.82, 0.07], [4.31, 4.75, 9.52], [12.25, 3.38, 13.04], [1.31, 4.59, 12.56], [2.46, 2.55, 8.79], [10.97, 0.15, 11.02], [12.09, 8.56, 8.31], [7.8, 13.71, 0.63], [4.96, 7.44, 5.15], [5.16, 11.31, 7.55], [1.82, 7.67, 1.89], [5.02, 1.45, 0.49], [4.57, 14.18, 3.98], [14.77, 9.86, 14.11], [8.29, 10.01, 10.03], [1.38, 12.59, 1.77], [6.86, 6.47, 12.19], [1.18, 0.34, 5.11], [10.47, 11.25, 2.7], [14.09, 6.19, 0.42], [13.86, 14.01, 13.52], [10.9, 1.67, 3.42], [6.64, 14.7, 12.26], [12.75, 11.24, 10.91], [6.61, 6.96, 7.98], [11.48, 5.67, 3.53], [0.23, 2.4, 1.34], [9.12, 3.57, 7.79]], "Te": [[3.72, 0.92, 10.7], [14.83, 0.62, 7.53], [11.21, 0.79, 13.82], [0.69, 10.18, 10.87], [14.02, 6.12, 12.66], [12.08, 11.78, 13.62], [5.39, 8.21, 10.39], [0.44, 3.02, 4.78], [12.63, 3.81, 0.99], [6.56, 0.67, 2.77], [5.02, 4.27, 12.22], [2.5, 4.9, 1.24], [6.92, 2.41, 9.31], [1.87, 11.68, 4.53], [2.91, 5.59, 5.66], [7.72, 1.38, 14.25], [11.99, 8.01, 0.8], [2.45, 13.57, 10.42], [14.27, 11.89, 5.29], [14.28, 6.08, 3.89], [4.62, 10.7, 12.4], [13.82, 14.53, 10.77], [6.83, 13.11, 5.54], [14.64, 10.42, 1.81], [4.33, 8.71, 2.66], [12.96, 14.93, 4.1], [10.3, 11.94, 9.38], [2.62, 6.95, 10.25], [12.46, 5.79, 8.34], [0.16, 3.43, 10.17], [8.54, 12.79, 13.03], [5.87, 7.3, 14.73], [8.19, 7.64, 3.71], [3.43, 9.17, 6.8], [3.83, 1.07, 5.94], [7.08, 4.15, 5.77], [4.18, 11.81, 1.37], [5.55, 4.43, 1.66], [2.74, 12.85, 7.78], [1.13, 12.24, 13.62], [9.14, 9.15, 13.48], [10.91, 8.19, 4.88], [2.57, 0.65, 2.07], [7.68, 11.12, 2.35], [8.36, 3.97, 2.04], [4.49, 13.8, 14.51], [11.66, 3.48, 5.46], [13.89, 15.02, 1.48], [10.5, 13.84, 1.54], [0.5, 2.01, 13.62], [10.64, 11.6, 5.57], [8.93, 6.1, 9.32], [11.77, 8.59, 11.1], [13.93, 8.53, 5.12], [0.2, 6.17, 8.67], [14.13, 13.0, 7.84], [14.99, 9.15, 8.34], [6.12, 11.98, 10.43], [7.91, 9.41, 7.28], [2.17, 8.36, 14.3], [9.92, 5.07, 12.98], [11.36, 2.82, 10.21]]}}, "density": {"method": "The volume that VASP's r²SCAN+rVV10 gave after the learned potential's quench.", "known_error": "It was about 4% under the measured density in 32 chalcogenide glasses and films.", "g_per_cm3": 5.68}, "thermal_conductivity": {"method": "Calculated by the harmonic theory of Allen and Feldman, in r²SCAN+rVV10 without spin, by our plane-wave PAW DFT code. That relaxed the cell's atoms again at its volume, to 0.003 eV/Å, and found its force constants by perturbation theory, at 300 eV and Γ. They were interpolated to 4×4×4 wavevectors. The long-ranged forces of the Born charges are left out in this cell, where the filled and empty levels at that k-point, which may be a defect's, lie within 0.5 eV, and the levels there are smeared by 0.05 eV. A mode's diffusivity sums its couplings to the others by the heat flux, and we gave that sum's delta function a Gaussian's standard deviation of 0.27 meV, which is four spacings of the lower half of the modes. The modes have Bose–Einstein statistics, and the structure is frozen at every temperature. Anharmonicity, the long free paths of sound waves, any electrons' heat and a film's interfaces are left out.", "known_error": "It usually reads low, and it failed its check on changes. For about 35 chalcogenide glasses and films at room temperature, it gave a median of about 0.75 of the measured value, and 0.6 to 1.15 for eight in ten. Most bulk selenides read about 0.7, as did Ge₂Sb₂Te₅, the best-measured film, while one laboratory's films and two Te-rich glasses mostly read high. It followed the changes among bulk Ge–Ga–Se glasses, but among like tellurides it did worse than assuming none. Other temperatures are unchecked, and many such glasses soften or crystallise below 600 K.", "cautions": ["Some of these results are doubtful; see the notes after them."], "at_300_k_w_per_m_k": 0.159, "along_x_y_and_z_at_300_k_w_per_m_k": [0.146, 0.17, 0.161], "by_temperature_w_per_m_k": {"100 K": 0.15, "150 K": 0.155, "200 K": 0.157, "250 K": 0.158, "300 K": 0.159, "400 K": 0.16, "500 K": 0.16, "600 K": 0.16}, "notes_on_the_results": {"cautions": ["In this cell, some interpolated modes away from Γ are imaginary, and are left out."]}}, "notes_on_the_results": {"remarks": ["3 of the 6 melts showed Bragg peaks at first, and ended amorphous only when cooled again, faster.", "1 of the 6 melts ended with crystallites or stacked layers, and is left out."]}, "run_times": ["r²SCAN+rVV10 relaxation, perturbation theory and Allen–Feldman sums in our DFT code (100 atoms): 3,177 s on 16 vCPUs (AMD EPYC)."]}